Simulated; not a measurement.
{"formula": "C6H8BKN4", "space_group": "Cmc2_1", "property": "Pockels effect", "method": {"name": "r²SCAN perturbation theory for χ⁽²⁾, the Raman tensors and the Born charges, and r²SCAN+rVV10 finite displacements for the vibrations at Γ, in a clamped cell at 0 K and at low optical frequency", "program": "The DFT code, with our own scripts for combining those by Veithen, Gonze and Ghosez's formula", "known_error": "In our tests on ten bulk crystals with gaps over 1.5 eV in r²SCAN, a main entry was typically 16% from the measured one and 0.6 to 1.3 times it, but three or four times off against films of AlN and GaN, and other entries were rougher."}, "notes": ["r is in Voigt's notation, with x, y and z along a, b and c. Symmetry gives the entries that aren't listed, and all change sign in the inverted crystal.", "Each largest value is over all polarisations of the light and directions of the field. The field's sense, which isn't given, is the one that makes r positive, and its parts' signs follow that.", "A field E changes the refractive index n by −n³rE/2.", "The groups that contain hydrogen are held in one orientation here. In a real crystal such groups often turn or are disordered, which can average their share of the effect away.", "The remaining notes are on the crystal's structure and ground state.", "The gap in r²SCAN+rVV10 is typically 20 to 30% too narrow, by our tests."], "values": {"largest_r_pm_per_V": 1.96, "largest_n3r_pm_per_V": 7.65, "largest_n3r_over_the_permittivity_along_the_field_pm_per_V": 2.35, "of_the_largest_r": {"light_polarised": "along c", "field": "along c", "electrons_part_pm_per_V": 0.36, "ions_part_pm_per_V": 1.6, "clamped_permittivity_along_the_field": 3.25, "vibrations_that_give_most": [{"frequency_cm-1": 172, "part_pm_per_V": 1.77, "kinetic_energy": "46% on K, 26% on N and 19% on C"}]}, "r_pm_per_V": {"r33": -1.96, "r23": 0.46, "r42": 0.45, "r13": 0.16, "r51": -0.13}, "electrons_parts_pm_per_V": {"r33": -0.36, "r23": 0.07, "r42": 0.08, "r13": 0.0, "r51": 0.0}, "ions_parts_pm_per_V": {"r33": -1.6, "r23": 0.38, "r42": 0.37, "r13": 0.16, "r51": -0.13}, "refractive_indices_for_light_polarised": {"along a": 1.634, "along b": 1.602, "along c": 1.575}}, "structure": {"cell": {"a": 16.844, "b": 5.745, "c": 8.62}, "sites": [["K", "4a", 0, 0.0418, -0.0046], ["B", "4a", 0, 0.4872, 0.2285], ["C", "8b", 0.1271, 0.434, 0.8969], ["C", "8b", 0.161, 0.1023, 0.7881], ["C", "8b", 0.1828, 0.2571, 0.9065], ["N", "8b", 0.0759, 0.3821, 0.7812], ["N", "8b", 0.0966, 0.1778, 0.7126], ["H", "4a", 0, 0.2953, 0.2868], ["H", "4a", 0, 0.4811, 0.0885], ["H", "8b", 0.12, 0.4101, 0.4655], ["H", "8b", 0.189, 0.059, 0.2539], ["H", "8b", 0.2322, 0.2453, 0.9856]], "relaxed_in": "r²SCAN+rVV10", "starting_structure": "a measured one from the Crystallography Open Database"}, "ground_state": {"method": "r²SCAN+rVV10", "program": "dft", "energy_above_hull_meV_per_atom": 253, "magnetic_order": "none"}, "notes_on_the_results": {"notes": ["The electrons' response keeps r²SCAN's own gap, which is about 4.9 eV on its k-mesh, though a mesh can miss the band edges. The cell is clamped, as above its acoustic resonances, so the part that a piezoelectric strain adds is left out.", "An assumed error of 0.06 eV/Å² in the force constants could change the largest r by about 0.21 pm/V.", "The product n³r is largest for about the same light and field as r.", "The ratio of n³r to the clamped permittivity along the field is largest for about the same light and field as r.", "The remaining notes are on the crystal's structure and ground state.", "Its volume ends 5% smaller than in the measured structure from which it began. The calculation leaves out thermal and zero-point expansion."]}, "run_times": {"this_property": ["r²SCAN DFPT Raman tensors and χ⁽²⁾ with their ground state (40 atoms, 18 k-points, further k-points of its own for the field's response): 44 s on 16 vCPUs (AMD EPYC).", "r²SCAN+rVV10 finite-difference Γ-point phonons with their ground state (40 atoms, 24 k-points): 3.4 min on 16 vCPUs (AMD EPYC).", "r²SCAN DFPT permittivity and Born charges with their ground state (40 atoms, 24 k-points, further k-points of its own for the field's response): 15 s on 16 vCPUs (AMD EPYC).", "Together these used 69 vCPU-minutes."]}}